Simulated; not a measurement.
{"material": "amorphous SiO₂/largely crystalline HfO₂ with an oxide layer of 50% P and 50% Yb, at 3.6×10¹⁴ cations/cm²", "family": "thinner and thicker dipole layers between amorphous silica and largely crystalline hafnia", "design": {"dopant": "P", "codopant": "Yb", "share": 50, "cations": 4}, "added_cations_1e14_per_cm2": {"P": 1.81, "Yb": 1.81}, "method": "Learned potentials made this structure. NEP89 quenched the two films, and PET-MAD relaxed them, and then, with every mass set to 25 u, melted the middle of the stack at 5000 K, held it at 3200 K for 4.5 ps, cooled it to 1400 K in 9 ps and then to 100 K, and relaxed it. r²SCAN in VASP at 420 eV (PAW, Γ point, dipole correction) then relaxed it for up to 12 steps, towards 0.12 eV/Å. Atoms tagged 0 stayed where the potentials put them, and those tagged 2 moved as one body. A threshold shift is the vacuum step of a blank, which is the same stack with a layer of HfO₂, less this stack's. The learned potential is poor for open 4f shells, so it melted Lu in place of Yb, and only the DFT relaxation tells the two apart. There Yb is trivalent, with its 4f electrons held in the core, so their levels are left out of the gap. In trials with P alone, at eight cations a cell, no chain of bonds joined the silica to the hafnia in 3 of 16 cells. The shift of such a cell is that of two separate faces with the oxide between them, and not of a bonded gate stack. Our DFT code has no PAW file of Eu, Gd or Yb with 4f in the core, so VASP calculated these cells. The undoped ones are our DFT code's. The blank's layer has as many cations as this one. What HSE06 adds to the blank is taken from a blank with eight. No cell was tested for whether bonds still join the silica to the hafnia.", "check_against_measurements": "At this dose the method failed its check. With La, Al and Y, mean shifts from the blank were 0.165 V off, where predicting no shift gives 0.166, though the three came out in the measured order. From the stack with no layer, which wasn't the check's zero, they were 0.05 V off. The measured values were interpolated or scaled from other doses, and the other elements and quantities are unchecked at this one. No measured shift was compared for P. No measured shift was compared for Yb.", "limits": "There is no silicon channel, gate metal or fixed charge, and the layer was put at the interface by hand. The potentials have no explicit long-range electrostatics. PET-MAD's energies favour large dipoles more than r²SCAN's do, so it probably exaggerates differences between layers. The slab's free faces can set its gap. The melt's height is fixed by an assumed volume for each oxide, which the added thickness mostly repeats.", "note": "This is one small glass. Its step scatters from glass to glass by 0.6 to 1.2 V, depending on the layer, so only the mean of many is a prediction. A state's shares are of its weight inside VASP's PAW spheres, and another division would give other shares.", "zero_of_the_shifts": "The blank only adds HfO₂ to HfO₂, which should shift nothing, yet its vacuum step lies 0.21 ± 0.05 V from that of the stack with no layer, for an unknown cause. So the zero of these shifts is unsure by about that much, and those from the blank were mostly more negative than the measured ones. This layer's mean shift is negative from the blank and positive from the stack with no layer, so the calculation doesn't show which way it moves a threshold.", "threshold_shift_of_all_cells_V": {"mean": -0.205, "standard_error": 0.078, "cells": 126, "mean_from_the_stack_with_no_layer": 0.014}, "left_out_of_the_mean_because": "the gap was under 0.2 eV", "r2SCAN": {"vacuum_step_hafnia_less_silica_eV": -3.835, "slab_gap_eV": 0.142, "highest_filled_state_shares": {"O": 0.99, "Si": 0.01, "Hf": 0.0, "P": 0.0, "Yb": 0.0}, "lowest_empty_state_shares": {"O": 0.15, "Si": 0.0, "Hf": 0.85, "P": 0.0, "Yb": 0.0}, "threshold_shift_V": 2.877, "largest_force_left_eV_per_angstrom": 0.114, "dopants": {"P": {"effective_coordination_number": 3.96, "oxygen_bond_angstrom": 1.528, "share_of_its_oxygens_on_Si": 0.62, "share_of_its_oxygens_on_Hf": 0.25}, "Yb": {"effective_coordination_number": 5.06, "oxygen_bond_angstrom": 2.174, "share_of_its_oxygens_on_Si": 0.58, "share_of_its_oxygens_on_Hf": 0.58}}, "Si_O_Si_bridges": 40, "oxygens_on_one_Si": 16, "O_O_bonds": 0}, "structure_from_the_learned_potentials": {"cell_angstrom": [10.5, 10.5, 28.0], "elements": "O O O Si O O Si Si O O O O O O Si O O Si Si O O O Si O O Si Si Si Si O O O Si Si O O O O O O O O O Si O Si O O O O O O Si Si Si O Si O Si O Si O O Si O Si Si O O O O O O O Hf O O O Hf O O O Hf O O O O Hf Hf Hf O Hf Hf Hf O Hf Hf O Hf O Hf Hf O O O Hf Hf O O O O O Hf O O O Hf O O O Hf Hf O Hf O Hf Hf O O O O O O O O O Hf O O O O O O O P Yb P O O O O O O O Yb O", "tags": "001010111011001110000110000011110101011110001100110011000111111100001100212122211211121222112121112111212212211112122212222121111112221122221212111111111111", "positions_angstrom": [[1.993, 1.491, 8.779], [4.124, 2.274, 7.383], [10.116, 0.386, 13.513], [9.264, 4.665, 5.858], [6.118, 6.42, 11.008], [5.684, 2.677, 5.351], [2.759, 6.573, 15.483], [3.611, 5.141, 12.951], [6.149, 10.166, 10.114], [8.797, 4.752, 7.413], [6.825, 6.926, 16.859], [1.459, 5.857, 9.606], [2.145, 7.383, 7.843], [10.11, 0.345, 8.535], [5.899, 6.296, 9.378], [10.274, 10.406, 11.135], [3.237, 3.735, 9.635], [0.971, 0.713, 7.772], [4.201, 2.12, 5.777], [4.209, 0.537, 5.415], [8.827, 8.846, 5.868], [3.637, 6.399, 14.088], [7.037, 9.256, 9.108], [0.707, 1.694, 6.489], [6.186, 9.282, 5.847], [2.077, 8.446, 6.61], [9.853, 7.606, 6.178], [4.667, 9.713, 6.235], [3.44, 0.32, 12.994], [0.562, 8.448, 9.775], [6.438, 7.74, 8.825], [6.714, 4.969, 8.856], [0.854, 7.152, 8.807], [8.094, 2.975, 11.352], [7.365, 2.613, 7.482], [4.29, 6.078, 9.175], [4.688, 10.034, 7.824], [1.873, 0.296, 12.308], [3.159, 5.704, 11.504], [8.482, 9.034, 9.914], [3.299, 1.172, 14.321], [10.065, 7.369, 7.804], [2.804, 2.816, 5.204], [7.881, 3.848, 8.4], [3.757, 9.234, 13.128], [6.047, 0.456, 11.517], [1.689, 9.894, 7.215], [1.978, 3.761, 7.481], [9.396, 2.582, 12.268], [6.804, 6.64, 13.397], [3.549, 8.567, 5.934], [7.71, 10.076, 7.871], [9.732, 1.989, 13.733], [3.018, 5.342, 9.92], [2.926, 2.761, 8.35], [8.186, 3.61, 5.185], [1.425, 3.113, 6.095], [2.707, 3.992, 13.486], [0.194, 7.741, 14.246], [6.507, 9.875, 12.655], [6.468, 5.481, 12.286], [8.305, 1.976, 14.592], [4.513, 0.907, 11.893], [9.947, 9.644, 9.693], [9.304, 6.249, 5.442], [7.235, 2.443, 5.86], [7.643, 9.903, 6.26], [7.726, 0.898, 5.569], [8.489, 3.247, 9.792], [0.354, 2.528, 14.69], [0.268, 4.088, 5.525], [0.856, 7.983, 5.626], [8.289, 4.855, 22.762], [9.333, 8.376, 19.008], [1.745, 3.102, 22.386], [9.258, 10.281, 17.222], [8.287, 1.356, 22.758], [0.273, 10.103, 21.001], [9.66, 8.352, 21.288], [4.163, 1.353, 19.14], [3.742, 2.674, 16.957], [0.271, 3.104, 20.999], [5.461, 8.446, 17.171], [4.078, 10.181, 17.137], [6.894, 4.87, 18.718], [2.996, 10.11, 20.803], [1.233, 7.077, 17.948], [1.745, 10.103, 22.389], [1.746, 6.602, 22.382], [6.996, 6.603, 22.39], [1.249, 9.958, 17.467], [2.772, 3.124, 18.674], [4.412, 8.355, 21.285], [2.869, 10.212, 18.694], [3.04, 8.355, 22.754], [7.864, 10.156, 18.678], [7.862, 6.618, 18.584], [5.724, 8.599, 15.2], [6.992, 3.102, 22.387], [9.48, 4.743, 19.051], [7.921, 3.257, 18.814], [0.113, 1.293, 17.656], [0.597, 1.354, 22.814], [3.917, 8.336, 19.06], [3.04, 4.852, 22.753], [9.659, 1.353, 21.287], [5.501, 8.363, 13.376], [5.848, 8.357, 22.815], [5.521, 3.102, 20.997], [2.007, 5.232, 16.041], [6.795, 1.558, 18.769], [9.378, 1.438, 19.187], [5.294, 1.338, 17.353], [2.998, 6.605, 20.799], [1.635, 1.38, 18.995], [5.524, 6.605, 21.0], [4.407, 1.352, 21.287], [0.598, 4.856, 22.812], [9.374, 6.465, 17.062], [8.247, 10.103, 20.804], [6.995, 10.103, 22.387], [9.657, 4.854, 21.287], [8.29, 8.353, 22.76], [3.052, 6.447, 18.696], [0.599, 8.35, 22.813], [0.407, 5.118, 17.54], [10.361, 8.466, 17.231], [3.746, 7.061, 16.724], [1.038, 3.108, 17.257], [9.97, 6.389, 13.895], [6.75, 8.382, 18.894], [8.246, 6.603, 20.804], [0.274, 6.602, 20.993], [5.847, 4.853, 22.812], [6.474, 2.588, 16.159], [7.973, 4.4, 15.233], [4.41, 4.853, 21.283], [5.846, 1.352, 22.813], [2.993, 3.099, 20.8], [3.038, 1.355, 22.763], [4.131, 4.801, 19.113], [8.243, 3.107, 20.803], [1.692, 4.866, 19.0], [5.526, 10.104, 20.994], [7.869, 2.976, 15.701], [2.39, 2.902, 15.154], [0.489, 10.182, 12.461], [8.839, 2.787, 16.938], [1.579, 7.679, 15.147], [7.592, 4.388, 11.975], [5.17, 4.696, 12.819], [9.652, 8.454, 15.295], [6.994, 1.791, 11.476], [6.547, 10.194, 17.136], [8.164, 6.541, 15.121], [0.536, 8.711, 12.916]]}, "structure_after_r2SCAN": {"cell_angstrom": [10.5, 10.5, 28.0], "elements": "O O O Si O O Si Si O O O O O O Si O O Si Si O O O Si O O Si Si Si Si O O O Si Si O O O O O O O O O Si O Si O O O O O O Si Si Si O Si O Si O Si O O Si O Si Si O O O O O O O Hf O O O Hf O O O Hf O O O O Hf Hf Hf O Hf Hf Hf O Hf Hf O Hf O Hf Hf O O O Hf Hf O O O O O Hf O O O Hf O O O Hf Hf O Hf O Hf Hf O O O O O O O O O Hf O O O O O O O P Yb P O O O O O O O Yb O", "tags": "001010111011001110000110000011110101011110001100110011000111111100001100212122211211121222112121112111212212211112122212222121111112221122221212111111111111", "positions_angstrom": [[1.993, 1.491, 8.779], [4.124, 2.274, 7.383], [10.23, 0.355, 13.477], [9.264, 4.665, 5.858], [6.102, 6.416, 11.008], [5.684, 2.677, 5.351], [2.851, 6.549, 15.41], [3.653, 5.093, 12.885], [6.057, 10.22, 10.109], [8.797, 4.752, 7.413], [6.954, 6.905, 16.742], [1.456, 5.855, 9.607], [2.145, 7.383, 7.843], [10.11, 0.345, 8.535], [5.887, 6.295, 9.355], [10.266, 10.373, 11.108], [3.24, 3.728, 9.64], [0.971, 0.713, 7.772], [4.201, 2.12, 5.777], [4.209, 0.537, 5.415], [8.827, 8.846, 5.868], [3.708, 6.353, 14.026], [6.858, 9.315, 9.022], [0.707, 1.694, 6.489], [6.186, 9.282, 5.847], [2.077, 8.446, 6.61], [9.853, 7.606, 6.178], [4.667, 9.713, 6.235], [3.462, 0.269, 12.968], [0.486, 8.425, 9.781], [6.395, 7.737, 8.821], [6.723, 4.962, 8.883], [0.854, 7.152, 8.807], [8.158, 2.953, 11.327], [7.365, 2.613, 7.482], [4.285, 6.065, 9.166], [4.688, 10.034, 7.824], [1.934, 0.231, 12.211], [3.171, 5.693, 11.482], [8.357, 9.098, 9.907], [3.241, 1.073, 14.328], [10.065, 7.369, 7.804], [2.804, 2.816, 5.204], [7.881, 3.848, 8.4], [3.82, 9.188, 13.086], [6.08, 0.468, 11.519], [1.689, 9.894, 7.215], [1.978, 3.761, 7.481], [9.48, 2.573, 12.232], [6.865, 6.575, 13.364], [3.549, 8.567, 5.934], [7.71, 10.076, 7.871], [9.804, 1.941, 13.676], [3.01, 5.334, 9.889], [2.926, 2.761, 8.35], [8.186, 3.61, 5.185], [1.425, 3.113, 6.095], [2.751, 3.953, 13.459], [0.29, 7.705, 14.154], [6.549, 9.822, 12.606], [6.501, 5.437, 12.235], [8.358, 1.912, 14.513], [4.574, 0.942, 11.98], [9.851, 9.619, 9.649], [9.304, 6.249, 5.442], [7.235, 2.443, 5.86], [7.643, 9.903, 6.26], [7.726, 0.898, 5.569], [8.522, 3.23, 9.774], [0.377, 2.489, 14.7], [0.268, 4.088, 5.525], [0.856, 7.983, 5.626], [8.368, 4.817, 22.634], [9.426, 8.33, 18.901], [1.824, 3.064, 22.258], [9.364, 10.23, 17.129], [8.366, 1.318, 22.63], [0.352, 10.066, 20.873], [9.738, 8.315, 21.159], [4.264, 1.302, 19.038], [3.83, 2.63, 16.878], [0.35, 3.067, 20.871], [5.583, 8.42, 16.999], [4.182, 10.145, 17.033], [7.016, 4.838, 18.593], [3.075, 10.072, 20.675], [1.32, 7.046, 17.885], [1.824, 10.065, 22.26], [1.824, 6.564, 22.254], [7.075, 6.565, 22.262], [1.336, 9.894, 17.399], [2.849, 3.09, 18.568], [4.49, 8.317, 21.156], [2.973, 10.163, 18.571], [3.118, 8.317, 22.626], [7.953, 10.119, 18.549], [7.96, 6.594, 18.458], [5.813, 8.534, 15.067], [7.071, 3.065, 22.259], [9.584, 4.686, 18.963], [8.019, 3.217, 18.694], [0.216, 1.24, 17.541], [0.676, 1.316, 22.686], [3.99, 8.302, 18.976], [3.119, 4.815, 22.624], [9.738, 1.315, 21.159], [5.552, 8.3, 13.232], [5.927, 8.319, 22.686], [5.6, 3.064, 20.868], [2.122, 5.212, 16.022], [6.896, 1.522, 18.66], [9.486, 1.401, 19.071], [5.385, 1.299, 17.257], [3.077, 6.567, 20.67], [1.747, 1.334, 18.86], [5.603, 6.567, 20.872], [4.486, 1.315, 21.159], [0.677, 4.818, 22.684], [9.482, 6.415, 16.971], [8.326, 10.066, 20.675], [7.074, 10.066, 22.258], [9.736, 4.816, 21.159], [8.369, 8.315, 22.632], [3.142, 6.416, 18.578], [0.678, 8.313, 22.685], [0.505, 5.089, 17.472], [10.462, 8.415, 17.116], [3.844, 7.06, 16.637], [1.123, 3.086, 17.199], [10.088, 6.331, 13.829], [6.849, 8.354, 18.762], [8.325, 6.566, 20.676], [0.353, 6.565, 20.864], [5.926, 4.815, 22.683], [6.554, 2.548, 16.082], [8.054, 4.343, 15.149], [4.489, 4.815, 21.154], [5.924, 1.315, 22.685], [3.072, 3.061, 20.671], [3.117, 1.317, 22.634], [4.221, 4.773, 19.009], [8.322, 3.069, 20.674], [1.8, 4.839, 18.914], [5.605, 10.066, 20.866], [7.946, 2.922, 15.606], [2.428, 2.852, 15.105], [0.542, 10.145, 12.374], [8.918, 2.732, 16.841], [1.655, 7.648, 15.1], [7.648, 4.365, 11.956], [5.207, 4.634, 12.766], [9.738, 8.41, 15.207], [7.067, 1.77, 11.517], [6.648, 10.174, 17.015], [8.269, 6.467, 15.002], [0.613, 8.68, 12.85]]}, "run_times": ["melt and quench of 2 cells with the learned potential PET-MAD, 64 runs (156 atoms): 1,892 to 5,159 s each on 4 vCPUs (AMD EPYC, Intel Xeon).", "r²SCAN relaxation in VASP, 128 runs (156 atoms): 728 to 9,802 s each on 16 vCPUs (AMD EPYC, Intel Xeon).", "HSE06 single point in VASP, 4 runs (156 atoms): 1,035 to 1,265 s each on 16 vCPUs (AMD EPYC, Intel Xeon)."]}